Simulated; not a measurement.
{"material": "amorphous Ti₇₄Nb₂₀Bi₆ oxide", "nominal_atomic_percent": {"Bi": 1.95, "Nb": 6.51, "O": 67.43, "Ti": 24.1}, "how_its_cells_were_made": "The learned potential PET-MAD-S 1.6 cooled 6 melts of about 99 atoms (starting temperature 2900 to 3200 K) at 64 to 71 K/ps, with its pressure corrected to DFT's, to 45% of their starting temperature, and then to 300 K in a few ps. VASP, in r²SCAN+rVV10 without spin, then relaxed each glass's atoms and volume at 0 K. Springs kept the hot anions from pairing. So fast a quench leaves more disorder than a real glass has, and the composition may really crystallise or unmix.", "cell": "Number 3 of 6. One cell's values scatter about the glass's.", "atoms_in_the_cell": {"Bi": 1, "Nb": 7, "O": 67, "Ti": 24}, "structure": {"method": "A learned potential's quench, last relaxed in r²SCAN+rVV10 by our DFT code.", "cubic_cell_side_angstrom": 10.735, "positions_angstrom": {"Bi": [[10.57, 2.52, 5.52]], "Nb": [[8.06, 2.34, 3.02], [9.68, 8.3, 9.28], [6.93, 4.68, 1.13], [2.57, 0.85, 10.62], [1.38, 3.83, 8.57], [0.58, 10.14, 3.61], [4.31, 1.33, 4.26]], "O": [[3.25, 7.9, 8.23], [9.17, 0.86, 6.13], [10.32, 9.45, 4.94], [2.78, 10.59, 8.91], [10.57, 4.02, 0.9], [6.87, 1.28, 6.93], [8.12, 3.77, 10.59], [2.16, 9.2, 3.81], [9.43, 6.4, 8.68], [10.2, 4.83, 5.65], [6.15, 2.06, 4.32], [8.03, 6.07, 0.29], [9.28, 1.8, 1.71], [8.19, 0.65, 3.82], [3.55, 5.87, 3.9], [0.66, 8.64, 9.73], [6.31, 9.19, 1.43], [1.2, 6.82, 2.46], [3.83, 2.3, 2.62], [2.53, 6.75, 10.67], [9.16, 9.87, 8.48], [5.44, 10.5, 5.17], [4.1, 7.99, 2.73], [1.55, 1.93, 9.05], [9.28, 6.64, 3.14], [6.22, 1.62, 9.7], [1.26, 6.88, 5.37], [4.49, 8.58, 10.4], [7.82, 9.33, 5.97], [1.83, 4.47, 10.28], [3.37, 5.05, 1.42], [10.59, 9.27, 2.16], [3.0, 0.83, 5.46], [1.22, 1.38, 1.08], [2.52, 9.69, 0.69], [7.07, 8.13, 9.47], [10.61, 6.34, 0.41], [3.54, 2.45, 10.58], [8.01, 4.45, 2.64], [3.65, 5.53, 6.46], [9.87, 3.27, 3.6], [1.56, 4.0, 2.7], [4.21, 10.53, 3.04], [7.93, 3.54, 4.93], [0.81, 0.2, 6.92], [4.18, 1.82, 7.54], [10.48, 8.15, 7.25], [3.51, 8.04, 5.5], [6.66, 2.5, 1.69], [8.98, 8.38, 0.46], [3.47, 4.22, 8.59], [1.98, 3.01, 6.84], [1.24, 5.73, 7.69], [10.28, 3.95, 8.79], [8.7, 6.64, 5.83], [6.72, 5.81, 4.63], [0.66, 1.3, 3.71], [5.78, 3.97, 6.67], [5.42, 4.53, 3.0], [4.48, 0.42, 0.59], [5.39, 9.82, 8.14], [5.98, 8.06, 4.25], [5.37, 4.08, 0.16], [4.98, 6.28, 9.5], [4.03, 3.34, 4.9], [6.03, 7.33, 7.07], [6.12, 6.52, 1.61]], "Ti": [[5.66, 0.85, 8.14], [3.44, 4.06, 2.99], [8.81, 5.24, 4.43], [2.27, 7.26, 3.93], [5.29, 6.47, 3.27], [4.49, 9.43, 1.34], [7.1, 7.6, 5.72], [1.4, 5.29, 1.19], [0.18, 2.58, 2.06], [2.62, 6.88, 6.79], [2.58, 8.38, 9.99], [10.3, 6.35, 6.95], [10.17, 7.47, 1.85], [9.46, 4.89, 10.26], [4.42, 9.14, 4.37], [7.18, 7.87, 0.49], [6.09, 3.95, 4.9], [5.33, 8.04, 8.66], [9.95, 10.05, 6.74], [2.36, 1.02, 7.49], [5.31, 2.11, 0.39], [3.86, 5.15, 10.22], [4.0, 3.74, 6.87], [7.33, 0.3, 5.47]]}}, "density": {"method": "The volume that VASP's r²SCAN+rVV10 gave after the learned potential's quench.", "known_error": "It was 4% from the measured density (root mean square) in 45 oxide glasses and dense films.", "g_per_cm3": 4.13}, "thermal_conductivity": {"method": "Calculated by the harmonic theory of Allen and Feldman, in r²SCAN+rVV10 without spin, by our plane-wave PAW DFT code. That relaxed the cell's atoms again at its volume, to 0.003 eV/Å, and found its force constants by perturbation theory, at 500 eV and Γ. They were interpolated to 4×4×4 wavevectors, with the long-ranged forces of the Born charges. A mode's diffusivity sums its couplings to the others by the heat flux, and we gave that sum's delta function a Gaussian's standard deviation of 1.2 meV, which is four spacings of the lower half of the modes. The modes have Bose–Einstein statistics, and the structure is frozen at every temperature. Anharmonicity, the long free paths of sound waves, any electrons' heat and a film's interfaces are left out.", "known_error": "It usually reads low, and it failed its check on films. For about 55 bulk oxide glasses at room temperature, it gave a median 0.8 of the measured value, and 0.65 to 1.1 for eight in ten. About a quarter of those were measured as diffusivities, which we multiplied by our own heat capacities. For 19 oxide and nitride films the median was 0.8 too, but that range was 0.5 to 1.6, and it predicted the changes between one laboratory's films no better than assuming none. In–Zn and In–Ga–Zn oxides read 0.45 to 0.75, and no oxide of Hf or Zr could be checked. Other temperatures are nearly unchecked, and the cold values can be much lower still, as Si₃N₄'s was at 100 K.", "at_300_k_w_per_m_k": 0.988, "along_x_y_and_z_at_300_k_w_per_m_k": [1.01, 0.997, 0.954], "by_temperature_w_per_m_k": {"100 K": 0.448, "150 K": 0.652, "200 K": 0.802, "250 K": 0.91, "300 K": 0.988, "400 K": 1.09, "500 K": 1.14, "600 K": 1.18}}, "dielectric_response": {"method": "Perturbation theory in r²SCAN+rVV10 by our DFT code, on a shifted 2×2×2 mesh, with the ions' part from the harmonic modes at Γ. One soft mode can dominate that part in a cell.", "known_error": "These weren't themselves checked against measurements. In 356 oxide cells both constants were a median 2% above those of a method in VASP, whose static constant erred by about 25% against measured oxides. That one was 1.6 to 1.8 times too high for five of nine films with much La or Zr, and only 0.4 to 0.6 of the four highest measured constants, those of Nb₂O₅, SrTa₂O₆, LaLuO₃ and a bismuth borate.", "electronic_dielectric_constant": 5.19, "static_dielectric_constant": 25.5, "mean_born_charges_e": {"Bi": 4.64, "Nb": 5.97, "O": -2.6, "Ti": 5.32}}, "run_times": ["r²SCAN+rVV10 relaxation, perturbation theory with a field and Allen–Feldman sums in our DFT code (99 atoms): 685 s on 16 vCPUs (AMD EPYC)."]}